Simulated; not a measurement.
{"formula": "Hf2Ni2Ga", "space_group": "Cmmm", "property": "electric field gradients and quadrupole couplings", "method": {"name": "r²SCAN", "program": "our DFT code", "known_error": "In our tests on 74 crystals, 83 quadrupole couplings of various elements lay typically 10% from the measured ones, and within 25% four times in five, though small ones can be far off."}, "notes": ["The gradients are for atoms at rest. Vzz is the tensor's principal value of largest size. A coupling is the size of eQVzz/h, for the isotope's tabulated quadrupole moment Q (Stone, IAEA, INDC(NDS)-0833, 2021).", "Spin–orbit coupling is left out, which can move the gradients at and beside Hf. In our tests it moved some heavy elements' by next to nothing, and Bi's in Bi₂Se₃ by over half.", "The gradient at Ni is less sure than the known error says. In our repeats of gradients over 0.3 × 10²¹ V/m² that passed our other checks, our DFT code's and VASP's sizes differed by over a quarter at 17 of 48 sites of Ni and 12 of 44 of Ir, against 4% of all others."], "caution": "Some of these results are doubtful; see the notes after them.", "values": {"sites": {"Hf": {"Vzz_1e21_V_per_m2": -7.77, "asymmetry": 0.33, "isotope": "177Hf", "quadrupole_coupling_size_MHz": 633, "highest_NQR_line_MHz": 134}, "Ni": {"Vzz_1e21_V_per_m2": 7.08, "asymmetry": 0.1, "isotope": "61Ni", "quadrupole_coupling_size_MHz": 27.7, "highest_NQR_line_MHz": 13.9}, "Ga": {"Vzz_1e21_V_per_m2": -10.4, "asymmetry": 0.44, "Vzz_axis": "along b (towards a neighbouring Ni)", "isotope": "69Ga", "quadrupole_coupling_size_MHz": 42.8, "highest_NQR_line_MHz": 22.1}}}, "structure": {"cell": {"a": 3.888, "b": 12.696, "c": 3.224}, "sites": [["Hf", "4i", 0, 0.1362, 0], ["Ni", "4j", 0, 0.3086, 0.5], ["Ga", "2c", 0.5, 0, 0.5]], "relaxed_in": "r²SCAN", "starting_structure": "a calculated one from the Alexandria database"}, "ground_state": {"method": "r²SCAN", "program": "our DFT code", "energy_above_hull_meV_per_atom": 65, "magnetic_order": "none"}, "notes_on_the_results": {"notes": ["By Löwdin's projections, Ga's p orbital along the axis of Vzz holds 0.99 electrons, and the two across it 0.82 each on average. These counts move charge from anions to cations, so they compare only between sites with like neighbours, and to about 0.03 electron. In our tests an imbalance of under 0.2 electron followed the gradient poorly.", "At Hf and Ni, a coarser mesh of k-points may change the gradient by up to a quarter, or by 0.04 × 10²¹ V/m² where it is small.", "The remaining notes are on the crystal's structure and ground state.", "Another structure of this formula, one built by analogy with a form of Hf₂Ni₂In, in space group P4/mbm, lies 32 meV per atom below the crystal."]}, "run_times": {"this_property": ["Our DFT code, r²SCAN single point with electric field gradients (5 atoms, 5,100 k-points): 25 s on 16 vCPUs (Intel Xeon).", "Our DFT code, r²SCAN single point with electric field gradients (5 atoms, 2,400 k-points): 46 s on 4 vCPUs (Intel Xeon).", "Our DFT code, r²SCAN single point (5 atoms, 1,188 k-points): 26 s on 4 vCPUs (Intel Xeon).", "Together these used 11 vCPU-minutes."]}}